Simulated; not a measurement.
{"formula": "CsPb2GaF8", "space_group": "P-1", "property": "Bader charges", "method": {"name": "r²SCAN, with Bader's analysis of the density", "program": "our DFT code", "known_error": "In our tests on over 100 crystals, our DFT code's and VASP's mean charges of an element differed by 0.01 e in the median, and by about 0.3 e at most, in perchlorates, where our DFT code's match a calculation with all the electrons."}, "notes": ["A Bader charge is not an oxidation state: in a salt it's usually smaller, and in an alloy it also counts how the atoms share the space.", "Our own script averages the atoms' charges, and gives any maximum of the density on a bond between two like atoms of a non-metal or metalloid to those atoms.", "The values leave out spin–orbit coupling.", "The remaining notes are on the crystal's structure and ground state.", "Without spin–orbit coupling, the gap in r²SCAN of a halide of Tl or Pb is typically about 10% too narrow.", "With spin–orbit coupling a gap in r²SCAN is usually too narrow, so it needn't be nearer the real one than the gap without."], "values": {"mean_charges_e": {"Cs": 0.93, "Pb": 1.6, "Ga": 2.17, "F": -0.79}, "mean_basin_volumes_Å3": {"Cs": 33.0, "Pb": 22.4, "Ga": 6.5, "F": 14.9}}, "structure": {"cell": {"a": 5.268, "b": 5.542, "c": 7.574, "alpha": 84.32, "beta": 67.7, "gamma": 84.28}, "sites": [["Cs", "1a", 0, 0, 0], ["Pb", "2i", 0.402, 0.4793, 0.2761], ["Ga", "1b", 0, 0, 0.5], ["F", "2i", 0.0676, 0.2715, 0.6055], ["F", "2i", 0.2187, 0.7878, 0.6018], ["F", "2i", 0.2415, 0.4925, 0.0352], ["F", "2i", 0.3198, 0.0612, 0.2709]], "relaxed_in": "r²SCAN", "starting_structure": "a calculated one from the Alexandria database"}, "ground_state": {"method": "r²SCAN", "program": "our DFT code", "energy_above_hull_meV_per_atom": 41, "magnetic_order": "none"}, "run_times": {"this_property": ["Our DFT code, r²SCAN single point with Bader charges (12 atoms, 210 k-points): 13 s on 16 vCPUs (Intel Xeon)."]}}